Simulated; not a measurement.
{"formula": "Cs2NaYAt6", "space_group": "Fm-3m", "property": "refractive index and optical absorption", "method": {"name": "r²SCAN+rVV10 by independent particles, moved to HSE06's gap, without excitons, local fields, phonons or spin–orbit coupling", "program": "dft", "known_error": "In our tests on 54 crystals with direct gaps over 1.2 eV, it missed the refractive index measured below the gap by 3% on average, while Abbe numbers were about a quarter too high, and absorption near the edge was often only half the measured."}, "notes": ["If p, d or f levels of At form a band edge, spin–orbit coupling mixes them, which can brighten a weak or forbidden transition, though not one that parity forbids.", "The onsets rest on HSE06's gap, which is too narrow in such halides, and leave out excitons, which lower a real edge and so take back part of that error. In our tests on five, that gap lay from 1.5 eV under the measured edge of absorption to 0.3 above it.", "The remaining notes are on the crystal's structure and ground state.", "Nearly all the compounds of At from which the hull is built are copies of like elements' compounds, so a missing competing phase is likelier than usual.", "Spin–orbit coupling, left out unless a result names it, is strong in At. In our r²SCAN tests it raised four astatides' formation energies by 0.2 eV per At atom, lowered KAtF₄'s by as much, and narrowed the astatides' gaps by up to 0.9 eV.", "The gap in r²SCAN+rVV10 is typically 20 to 30% too narrow, by our tests.", "With spin–orbit coupling a gap in r²SCAN+rVV10 is usually too narrow, so it needn't be nearer the real one than the gap without."], "caution": "Some of these results are doubtful; see the notes after them.", "structure": {"cell": {"a": 12.436}, "sites": [["Cs", "8c", 0.25, 0.25, 0.25], ["Na", "4a", 0, 0, 0], ["Y", "4b", 0.5, 0.5, 0.5], ["At", "24e", 0.2522, 0, 0]], "relaxed_in": "r²SCAN+rVV10", "starting_structure": "a guess, made by putting other elements into another crystal's structure, with its cell estimated from like compounds, by learned potentials and a fit to DFT's volumes"}, "values": {"refractive_index_at_long_wavelengths": 2.01, "electronic_permittivity": 4.05, "refractive_index_at_589_nm": 2.11, "abbe_number": 14, "onset_of_direct_absorption_at_1_per_μm_eV": 3.77, "onset_above_band_gap_eV": 0.15, "onset_of_direct_absorption_at_10_per_μm_eV": 4.0, "direct_absorption_at_589_nm_per_μm": 0, "efficiency_of_an_ideal_solar_cell_0.5_μm_thick_by_direct_absorption_percent": 0.4}, "ground_state": {"method": "r²SCAN+rVV10", "program": "dft", "energy_above_hull_meV_per_atom": 24, "magnetic_order": "none"}, "notes_on_the_results": {"notes": ["Every transition is moved up by 0.51 eV, which makes the least direct gap 3.62 eV, as in HSE06. That is also its band gap.", "The transition across r²SCAN+rVV10's least direct gap, at Γ, is forbidden or nearly so: its Kane energy 2|p|²/m is under 0.01 eV. The first transition at that point whose mean Kane energy is 1 eV or more lies 0.31 eV higher.", "Up to 11 eV, the mean ε₂, smoothed by 0.1 eV, has peaks of 5.5 at 4.2 eV, 7.2 at 6.5 eV, 5.2 at 7.5 eV and 4.1 at 9.1 eV.", "Spin–orbit coupling, which is left out, narrows the least direct gap by 0.68 eV, and may move the onsets by as much. A solar cell's efficiency could be far from this one."]}, "run_times": {"this_property": ["HSE06 single point with band energies (10 atoms, 16 k-points, bands at 2 k-points): 59 s on 16 vCPUs (Intel Xeon).", "r²SCAN+rVV10 single point with independent-particle optics, 2 runs (10 atoms, 4×4×4 k-mesh): 47 s (1 k-point for the optics, 35 empty bands) and 5.8 min (84 empty bands, k·p interpolation between the k-points) on 4 vCPUs (Intel Xeon).", "Together these used 42 vCPU-minutes."]}}